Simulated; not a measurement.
{"formula": "Y3ScO6", "space_group": "Ia-3", "property": "Raman spectrum", "method": {"name": "harmonic modes at Γ, from force constants, Born charges and Raman tensors by perturbation theory in r²SCAN, with Placzek's formula for a powder's areas at 532 nm and 300 K, off resonance", "program": "The DFT code, with our own scripts for the modes, their symmetries and their areas", "known_error": "In our tests on 40 insulators, half of 110 measured Raman lines were met within 1.4%, and nine in ten within 7%; the line of largest area was the one that is measured strongest in 8 of 10 crystals (whose spectra we took from memory), and no efficiency was set against a measured one."}, "notes": ["Strongest means of largest area. Widths aren't calculated, and a narrow line may stand taller.", "Only a few kinds of bond are examined in naming a mode's motion, so it may also stretch others.", "The remaining notes are on the crystal's structure and ground state.", "The gap in r²SCAN is typically 20 to 30% too narrow, by our tests."], "caution": "The crystal's structure or ground state is in some doubt; see the notes after the results.", "values": {"lines_allowed_by_symmetry": 22, "strongest_line_cm-1": 381, "strongest_line_percent_of_area": 38, "strongest_line_efficiency_1e-9_per_cm_per_sr": 100, "total_efficiency_1e-9_per_cm_per_sr": 270, "lines": [{"frequency_cm-1": 125, "symmetry": "Tg", "area_percent_of_strongest": 4, "kinetic_energy_and_motion": "Y 91%"}, {"frequency_cm-1": 139, "symmetry": "Tg", "area_percent_of_strongest": "<1", "kinetic_energy_and_motion": "Y 91%"}, {"frequency_cm-1": 165, "symmetry": "Ag", "area_percent_of_strongest": 12, "kinetic_energy_and_motion": "Y 91%"}, {"frequency_cm-1": 176, "symmetry": "Tg", "area_percent_of_strongest": "<1", "kinetic_energy_and_motion": "Y 91%"}, {"frequency_cm-1": 188, "symmetry": "Eg", "area_percent_of_strongest": 2, "kinetic_energy_and_motion": "Y 86%"}, {"frequency_cm-1": 234, "symmetry": "Tg", "area_percent_of_strongest": 4, "kinetic_energy_and_motion": "Y 85%, O 15%"}, {"frequency_cm-1": 254, "symmetry": "Tg", "area_percent_of_strongest": "<1", "kinetic_energy_and_motion": "Y 91%"}, {"frequency_cm-1": 312, "symmetry": "Eg", "area_percent_of_strongest": "<1", "kinetic_energy_and_motion": "O 94%"}, {"frequency_cm-1": 314, "symmetry": "Tg", "area_percent_of_strongest": 63, "kinetic_energy_and_motion": "O 94%; stretches Sc–O and Y–O"}, {"frequency_cm-1": 338, "symmetry": "Tg", "area_percent_of_strongest": 2, "kinetic_energy_and_motion": "O 98%; stretches Y–O"}, {"frequency_cm-1": 351, "symmetry": "Tg", "area_percent_of_strongest": 2, "kinetic_energy_and_motion": "O 90%; stretches Y–O"}, {"frequency_cm-1": 364, "symmetry": "Ag", "area_percent_of_strongest": "<1", "kinetic_energy_and_motion": "O 95%; stretches Y–O"}, {"frequency_cm-1": 381, "symmetry": "Tg", "area_percent_of_strongest": 100, "kinetic_energy_and_motion": "O 87%; stretches Y–O"}, {"frequency_cm-1": 382, "symmetry": "Eg", "area_percent_of_strongest": 15, "kinetic_energy_and_motion": "O 92%; stretches Y–O"}, {"frequency_cm-1": 400, "symmetry": "Tg", "area_percent_of_strongest": 21, "kinetic_energy_and_motion": "O 96%; stretches Y–O"}, {"frequency_cm-1": 439, "symmetry": "Tg", "area_percent_of_strongest": 14, "kinetic_energy_and_motion": "O 95%; stretches Y–O"}, {"frequency_cm-1": 442, "symmetry": "Ag", "area_percent_of_strongest": 10, "kinetic_energy_and_motion": "O 97%; stretches Y–O"}, {"frequency_cm-1": 477, "symmetry": "Tg", "area_percent_of_strongest": 7, "kinetic_energy_and_motion": "O 99%; stretches Y–O"}, {"frequency_cm-1": 527, "symmetry": "Tg", "area_percent_of_strongest": 1, "kinetic_energy_and_motion": "O 93%"}, {"frequency_cm-1": 570, "symmetry": "Ag", "area_percent_of_strongest": "<1", "kinetic_energy_and_motion": "O 100%; stretches Sc–O and Y–O"}, {"frequency_cm-1": 580, "symmetry": "Eg", "area_percent_of_strongest": "<1", "kinetic_energy_and_motion": "O 100%; stretches Y–O"}, {"frequency_cm-1": 604, "symmetry": "Tg", "area_percent_of_strongest": 8, "kinetic_energy_and_motion": "O 96%; stretches Y–O"}], "optical_modes_by_where_symmetry_allows_them": {"Raman": "4Ag + 4Eg + 14Tg", "infrared": "16Tu", "neither Raman nor infrared": "5Au + 5Eu"}, "mean_electronic_permittivity": 3.89}, "structure": {"cell": {"a": 10.421}, "sites": [["Y", "24d", 0.2856, 0, 0.25], ["Sc", "8a", 0, 0, 0], ["O", "48e", 0.0921, 0.1357, 0.6277]], "relaxed_in": "r²SCAN", "starting_structure": "an ordered model of a disordered alloy, made by putting other elements into a structure from the Materials Project or the Crystallography Open Database and relaxing it with the learned potential PET-OMat"}, "ground_state": {"method": "r²SCAN", "program": "dft", "energy_above_hull_meV_per_atom": 29, "magnetic_order": "none"}, "notes_on_the_results": {"notes": ["A separate calculation of its harmonic spectrum, by frozen waves, found no imaginary mode at its own wavevectors.", "The remaining notes are on the crystal's structure and ground state.", "The crystal lies 29 meV per atom above another structure of this formula, one built by analogy with a form of Ho₃ScO₆, in space group R-3."]}, "run_times": {"this_property": ["r²SCAN DFPT Γ-point phonons, permittivity and Born charges with their ground state (40 atoms, 3×3×3 k-mesh, further k-points of its own for the field's response): 97 s on 16 vCPUs (AMD EPYC).", "r²SCAN DFPT Raman tensors and χ⁽²⁾ with their ground state (40 atoms, 2×2×2 k-mesh, further k-points of its own for the field's response): 1.7 min on 16 vCPUs (AMD EPYC).", "Together these used 53 vCPU-minutes."]}}